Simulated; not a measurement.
{"formula": "La2Ni3Ge5", "space_group": "Ibam", "property": "orbital make-up of the electronic states", "method": {"name": "r²SCAN, with Löwdin's projections of the states", "program": "our DFT code", "known_error": "In our tests on 61 crystals, our DFT code and VASP agreed within 0.05 eV on a centre and 1 point on a share nine times in ten, but another choice of orbitals often changes a share by 10 to 60% of itself, and typically moves a centre by 0.1 eV, or by 0.3 for an early metal's d and 0.7 for a metal's p."}, "notes": ["Our DFT code projects the states on free atoms' orbitals, made orthogonal by Löwdin's method, and our own script averages over energy, so counts and shares are approximate.", "A shell's centre is the mean energy of the middle 80% of its filled states, over all its element's atoms, and its marks are the means around their 10% and 90% points. Its count includes its share of the bonds, so a formally empty shell has one too.", "Energies are from the Fermi level, and states are counted down to −12 eV, or −17 for La 5d, Ge 4s and Ge 4p. A shell may have gaps between its marks, so its centre is a mean and needn't be a level. Weight in a distant band can pull a mark far out, and the centre too.", "Densities of states are of both spins, and are converged to about 5%, except beside narrow peaks and in dips. Those at the Fermi level are averaged over about 0.1 eV, so beside a steep edge they take in its tail.", "The rest of the states lies in shells that aren't named, such as most elements' outer s, or in no orbital, as between the atoms. Most metals' empty p shells aren't projected on, so their neighbours' counts and shares take in part of that weight.", "The d shell of La is wide enough to take in part of the neighbours' states, so its weight in the filled states and at the Fermi level can be too high.", "The f shell of La is empty in the free atom, so its count is mixed in from other states, and its weight in the filled states and at the Fermi level depends much on the projection."], "values": {"filled_shells": {"La 5d": {"electrons_per_atom": 2.3, "centre_eV": -3.08, "lower_mark_eV": -8.9, "upper_mark_eV": -0.6}, "La 4f": {"electrons_per_atom": 0.2, "centre_eV": -2.0, "lower_mark_eV": -5.7, "upper_mark_eV": -0.3}, "Ni 3d": {"electrons_per_atom": 8.9, "centre_eV": -2.19, "lower_mark_eV": -3.5, "upper_mark_eV": -1.1}, "Ge 4s": {"electrons_per_atom": 1.4, "centre_eV": -8.89, "lower_mark_eV": -11.3, "upper_mark_eV": -4.4}, "Ge 4p": {"electrons_per_atom": 2.8, "centre_eV": -3.45, "lower_mark_eV": -7.4, "upper_mark_eV": -1.0}}, "states_at_the_fermi_level_per_eV_per_atom": 0.35, "mean_states_per_eV_per_atom_in_ranges_from_the_fermi_level": {"−1.5 to 0 eV": 0.61, "−0.3 to 0 eV": 0.33, "0 to 0.3 eV": 0.38, "0 to 1.5 eV": 0.4}, "shares_at_the_fermi_level_percent": {"Ni 3d": 38, "Ge 4p": 30, "La 5d": 16, "Ge 4s": 6, "La 4f": 5, "the rest": 5}, "states_at_the_fermi_level_per_eV_per_atom_of_its_element": {"La 5d": 0.28, "La 4f": 0.088, "Ni 3d": 0.45, "Ge 4s": 0.041, "Ge 4p": 0.21}}, "structure": {"cell": {"a": 9.837, "b": 11.934, "c": 6.013}, "sites": [["La", "8j", 0.241, 0.3694, 0], ["Ni", "4a", 0, 0, 0.25], ["Ni", "8j", 0.1113, 0.6321, 0], ["Ge", "4b", 0.5, 0, 0.25], ["Ge", "8g", 0, 0.2419, 0.25], ["Ge", "8j", 0.1472, 0.105, 0]], "relaxed_in": "r²SCAN", "starting_structure": "a calculated one from the Open Quantum Materials Database"}, "ground_state": {"method": "r²SCAN", "program": "our DFT code", "energy_above_hull_meV_per_atom": 10, "magnetic_order": "none"}, "notes_on_the_results": {"notes": ["Within 1.5 eV of the Fermi level the density of states, per eV and atom and averaged over about 0.1 eV, is highest (1.09) at the lower end of that range. Within 1.5 eV of the Fermi level it is lowest (0.27) at +0.55 eV."]}, "run_times": {"this_property": ["Our DFT code, r²SCAN single point with density of states (20 atoms, 7×7×7 k-mesh, 13×13×13 k-mesh for the density of states): 4.4 min on 16 vCPUs (Intel Xeon)."]}}